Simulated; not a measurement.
{"formula": "Ca3La2Sb3O14", "space_group": "C2/m", "property": "electric field gradients and quadrupole couplings", "method": {"name": "r²SCAN", "program": "dft", "known_error": "In our tests on 74 crystals, none a known magnet or with a U, 83 quadrupole couplings lay typically 10% from the measured ones, but small ones can be far off, and in four salts with nearly degenerate d orbitals Fe's Mössbauer splittings were mostly 1.6 to 3 times too large."}, "notes": ["The gradients are for atoms at rest. Vzz is the tensor's principal value of largest size. A coupling is the size of eQVzz/h, for the isotope's tabulated quadrupole moment Q (Stone, IAEA, INDC(NDS)-0833, 2021). A site's number counts its element's sites in the structure's order.", "Spin–orbit coupling is left out, which can move the gradients at and beside Sb. In our tests it moved some heavy elements' by next to nothing, and Bi's in Bi₂Se₃ by over half.", "The gradients are those of the magnetic state, whose order, uneven filling of the orbitals or slight distortion can give a site a gradient or an asymmetry that the structure's symmetry forbids. Where it makes a site's atoms differ, the largest is given. An NQR line leaves out the hyperfine field of that order, which would split it.", "The remaining notes are on the crystal's structure and ground state.", "Without a U, r²SCAN can turn an insulating oxide or halide with moments into a metal.", "r²SCAN can give a metal moments that are too large, or that the real one lacks, and can choose the wrong order."], "caution": "Some of these results are doubtful; see the notes after them.", "structure": {"cell": {"a": 12.985, "b": 7.565, "c": 7.495, "beta": 125.04}, "sites": [["Ca", "2a", 0, 0, 0], ["Ca", "2b", 0, 0.5, 0], ["Ca", "2c", 0, 0, 0.5], ["La", "4f", 0.25, 0.25, 0.5], ["Sb", "2d", 0, 0.5, 0.5], ["Sb", "4e", 0.25, 0.25, 0], ["O", "4i", 0.1225, 0, 0.3785], ["O", "4i", 0.1917, 0, 0.906], ["O", "4i", 0.4078, 0, 0.634], ["O", "8j", 0.1151, 0.3006, 0.6838], ["O", "8j", 0.1355, 0.2628, 0.0874]], "relaxed_in": "r²SCAN", "starting_structure": "a calculated one from the Materials Project"}, "values": {"sites": {"Ca1": {"Vzz_1e21_V_per_m2": 3.88, "asymmetry": 0.89, "isotope": "43Ca", "quadrupole_coupling_size_MHz": 3.83, "highest_NQR_line_MHz": 0.752}, "Ca2": {"Vzz_1e21_V_per_m2": 3.61, "asymmetry": 0.11, "isotope": "43Ca", "quadrupole_coupling_size_MHz": 3.56, "highest_NQR_line_MHz": 0.761}, "Ca3": {"Vzz_1e21_V_per_m2": -6.15, "asymmetry": 0.09, "isotope": "43Ca", "quadrupole_coupling_size_MHz": 6.07, "highest_NQR_line_MHz": 1.3}, "La": {"Vzz_1e21_V_per_m2": 12.6, "asymmetry": 0.98, "isotope": "139La", "quadrupole_coupling_size_MHz": 62.9, "highest_NQR_line_MHz": 12.1}, "Sb1": {"Vzz_1e21_V_per_m2": -12.2, "asymmetry": 0.18, "Vzz_axis": "towards a neighbouring O", "isotope": "121Sb", "quadrupole_coupling_size_MHz": 160, "highest_NQR_line_MHz": 47.6}, "Sb2": {"Vzz_1e21_V_per_m2": -16.2, "asymmetry": 0.11, "Vzz_axis": "towards a neighbouring O", "isotope": "121Sb", "quadrupole_coupling_size_MHz": 213, "highest_NQR_line_MHz": 63.7}, "O1": {"Vzz_1e21_V_per_m2": 4.92, "asymmetry": 0.25, "isotope": "17O", "quadrupole_coupling_size_MHz": 3.05, "highest_NQR_line_MHz": 0.904}, "O2": {"Vzz_1e21_V_per_m2": 8.14, "asymmetry": 0.3, "isotope": "17O", "quadrupole_coupling_size_MHz": 5.04, "highest_NQR_line_MHz": 1.49}, "O3": {"Vzz_1e21_V_per_m2": 8.92, "asymmetry": 0.07, "isotope": "17O", "quadrupole_coupling_size_MHz": 5.52, "highest_NQR_line_MHz": 1.66}, "O4": {"Vzz_1e21_V_per_m2": 9.38, "asymmetry": 0.73, "isotope": "17O", "quadrupole_coupling_size_MHz": 5.8, "highest_NQR_line_MHz": 1.61}, "O5": {"Vzz_1e21_V_per_m2": 8.09, "asymmetry": 0.5, "isotope": "17O", "quadrupole_coupling_size_MHz": 5.01, "highest_NQR_line_MHz": 1.44}}}, "ground_state": {"method": "r²SCAN", "program": "dft", "energy_above_hull_meV_per_atom": 47, "magnetic_order": "ferromagnetic", "kind_of_order_is_decided_in_this_method": false}, "notes_on_the_results": {"notes": ["By Löwdin's projections, Sb1's p orbital along the axis of Vzz holds 0.59 electrons, and the two across it 0.59 each on average; Sb2's p orbital along the axis of Vzz holds 0.60 electrons, and the two across it 0.58 each on average. These counts move charge from anions to cations, so they compare only between sites with like neighbours, and to about 0.03 electron. In our tests an imbalance of under 0.2 electron followed the gradient poorly.", "At Ca1, Ca2, Ca3, La, O1, O2, O3, O4 and O5, a coarser mesh of k-points may change the gradient by up to a quarter, or by 0.04 × 10²¹ V/m² where it is small.", "Where the asymmetry is near 1, Vzz's sign and axis say little.", "The remaining notes are on the crystal's structure and ground state.", "The magnetic order is undecided, since the lowest states are too close to rank with confidence.", "The ground state's Fermi level lies about 0.3 eV below a gap of about 3.1 eV, with 1 hole between them for every 22 atoms. A functional without exact exchange, or a high symmetry, can spread out a carrier that the real crystal traps."]}, "run_times": {"this_property": ["r²SCAN single point with electric field gradients, 2 runs (22 atoms, spin-polarised): 81 s (300 k-points) and 2.9 min (700 k-points) on 16 vCPUs (AMD EPYC).", "r²SCAN single point (22 atoms, 384 k-points, spin-polarised): 2.1 min on 16 vCPUs (AMD EPYC).", "Together these used 1.7 vCPU-hours."]}}